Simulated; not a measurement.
{"formula": "Ag6TeSe2", "space_group": "C2/c", "property": "relaxed structure and formation energy", "method": {"name": "r²SCAN", "program": "dft", "known_error": "On compounds other than oxides and halides in our tests, it missed measured formation enthalpies by 0.06 eV per atom and volumes by 1.6% on average. Its competing phases and elements may have used any of our builds. Put on one zero, their energies agreed within 0.13 meV per atom in nine of ten, but about one magnetic run in fifty ended in another state."}, "notes": ["A learned potential took the relaxation's first steps, and DFT finished it. No distortion of lower symmetry was looked for, except any that an order of spins or orbitals brings, so the crystal may be unstable against one.", "The values with spin–orbit coupling rest on a further run, with no atom moved. All the others leave it out.", "The hull is built from a list of measured and predicted phases of these elements, in the same method. Most of those were relaxed by a learned potential and then loosely by DFT, which in a few left the potential's cell as it was.", "In our tests the cohesive energies of 22 transition metals missed by 0.4 eV per atom on average, and a compound carries its elements' errors in proportion.", "A label such as Ag1 counts that element's sites, in the structure's order.", "The formation energy is relative to fcc Ag, trigonal Te and trigonal Se.", "Our list of phases has no other structure of this formula, so none was compared.", "r²SCAN puts Cu's and Ag's filled d levels too high, so such a compound's gap is typically 0.6 to 1.1 eV too narrow, and can close."], "caution": "Some of these results are doubtful; see the notes after them.", "structure": {"cell": {"a": 12.793, "b": 8.09, "c": 9.051, "beta": 122.21}, "sites": [["Ag", "8f", 0.0753, 0.1896, 0.4921], ["Ag", "8f", 0.0807, 0.4269, 0.9542], ["Ag", "8f", 0.1831, 0.0838, 0.2789], ["Te", "4e", 0, 0.8715, 0.25], ["Se", "8f", 0.1734, 0.4044, 0.2946]], "relaxed_in": "r²SCAN", "before_relaxation": {"source": "a calculated one from the Alexandria database", "space_group": "C2/c", "cell": {"a": 12.954, "b": 8.118, "c": 9.111, "beta": 121.87}, "sites": [["Ag", "8f", 0.0754, 0.1836, 0.4939], ["Ag", "8f", 0.0791, 0.4274, 0.9513], ["Ag", "8f", 0.1853, 0.0829, 0.284], ["Te", "4e", 0, 0.8733, 0.25], ["Se", "8f", 0.1732, 0.4049, 0.2928]]}}, "values": {"formation_energy_eV_per_atom": -0.084, "energy_above_hull_meV_per_atom": 39, "cohesive_energy_eV_per_atom": 2.81, "band_gap_eV": 0.0, "states_at_fermi_level_per_eV_per_atom": 0.016, "unenhanced_sommerfeld_coefficient_mJ_per_K2_per_mol_of_atoms": 0.04, "density_g_per_cm3": 7.82, "volume_Å3_per_atom": 22.02, "magnetic_order": "none", "formation_energy_with_spin_orbit_eV_per_atom": -0.08, "band_gap_with_spin_orbit_eV": 0.0, "states_at_fermi_level_with_spin_orbit_per_eV_per_atom": 0.013, "dimensions_of_bonding": 3, "is_polar": false, "nearest_neighbours_Å": {"Ag–Se": 2.6, "Ag–Te": 2.8}, "neighbours": {"Ag1": "3 Se (1 at 2.83, 1 at 3.19 and 1 at 3.33 Å), 6 Ag at 2.99 to 3.22 Å and 2 Te at 3.00 and 3.18 Å", "Ag2": "3 Se (1 at 2.65, 1 at 2.68 and 1 at 3.11 Å), 5 Ag at 2.86 to 3.13 Å and 1 Te at 2.88 Å", "Ag3": "3 Se (1 at 2.60, 1 at 2.69 and 1 at 3.28 Å), 1 Te at 2.80 Å and 5 Ag at 2.97 to 3.22 Å", "Te": "8 Ag at 2.80 to 3.18 Å", "Se": "9 Ag at 2.60 to 3.33 Å"}, "lowest_mixture_of_other_formulas": [{"formula": "Ag2Se", "space_group": "P2_12_12_1", "share_of_atoms": 0.667, "formation_energy_eV_per_atom": -0.132, "structure_is_from": "the Materials Project"}, {"formula": "Ag2Te", "space_group": "P2_1/c", "share_of_atoms": 0.333, "formation_energy_eV_per_atom": -0.103, "structure_is_from": "our own calculations"}], "energy_above_that_mixture_meV_per_atom": 39}, "notes_on_the_results": {"notes": ["The states at the Fermi level are averaged over about 0.1 eV. The mesh of k-points doesn't resolve so few, so they and the Sommerfeld coefficient are only rough.", "Through its 2 Te and 3 Se, Ag1 shares faces with 2 Ag, edges with 8 Ag, and corners with 16 Ag (Ag–Te/Se–Ag 102 to 175°). Through their 1 Te and 3 Se, Ag2 and Ag3 each share a face with 1 Ag, edges with 5 Ag, and corners with 18 Ag (Ag–Se/Te–Ag 91 to 175°).", "The relaxed crystal is itself among the listed phases, one from Alexandria.", "No lower state came from starting with parallel spins.", "It has no gap, as the valence and conduction bands overlap, by at least 0.03 eV.", "With spin–orbit coupling it has no gap, as the valence and conduction bands touch. Without it there is none, as they overlap by at least 0.03 eV."]}, "run_times": {"relaxation_and_ground_state": ["The learned potential PET-MAD, first guess at the structure, which DFT may not use (18 atoms): 12 s on 4 vCPUs (AMD EPYC).", "r²SCAN single point, 4 runs (18 atoms): from 10 s (24 k-points, spin-polarised) to 19 s (84 k-points, spin-polarised, light settings) on 16 vCPUs, summing to 62 s.", "r²SCAN single point (18 atoms, 84 k-points, light settings): 25 s on 4 vCPUs (AMD EPYC).", "r²SCAN relaxation (18 atoms, 48 k-points, 7 steps): 50 s on 4 vCPUs (Intel Xeon 6975P-C).", "r²SCAN relaxation (18 atoms, 100 k-points, 2 steps): 20 s on 16 vCPUs (AMD EPYC).", "r²SCAN single point with band energies, 3 runs (18 atoms, 120 k-points): from 67 s (bands at 15 k-points) to 2.5 min (bands at 194 k-points) on 4 vCPUs (Intel Xeon 6975P-C), summing to 4.8 min.", "r²SCAN single point with density of states (18 atoms, 48 k-points, 384-point k-mesh for the density of states): 83 s on 4 vCPUs (Intel Xeon 6975P-C).", "r²SCAN+SOC single point with density of states (18 atoms, 48 k-points, 384-point k-mesh for the density of states): 59 s on 16 vCPUs (AMD EPYC 9R45).", "r²SCAN+SOC single point with band energies (18 atoms, 48 k-points, bands at 13 k-points): 83 s on 4 vCPUs (AMD EPYC 9R45).", "Together these used 74 vCPU-minutes."]}}